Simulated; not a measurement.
{"material": "amorphous Ga₂₉In₂₉Sn₂₉Zn₁₃ oxide", "nominal_atomic_percent": {"Ga": 11.24, "In": 11.24, "O": 61.24, "Sn": 11.24, "Zn": 5.04}, "how_its_cells_were_made": "The learned potential PET-MAD-S 1.6 cooled 6 melts of about 98 atoms (starting temperature 3400 to 4200 K) at 76 to 93 K/ps, with its pressure corrected to DFT's, to 45% of their starting temperature, and then to 300 K in a few ps. VASP, in r²SCAN+rVV10 without spin, then relaxed each glass's atoms and volume at 0 K. Springs kept the hot anions from pairing. So fast a quench leaves more disorder than a real glass has, and the composition may really crystallise or unmix.", "cell": "Number 5 of 6. One cell's values scatter about the glass's.", "atoms_in_the_cell": {"Ga": 11, "In": 11, "O": 60, "Sn": 11, "Zn": 5}, "structure": {"method": "A learned potential's quench, last relaxed in r²SCAN+rVV10 by our DFT code.", "cubic_cell_side_angstrom": 10.583, "positions_angstrom": {"Ga": [[4.37, 4.95, 8.35], [6.33, 0.35, 3.83], [8.75, 5.63, 3.46], [1.2, 2.1, 5.24], [7.65, 2.88, 4.75], [6.0, 6.18, 1.06], [2.05, 1.08, 2.31], [7.07, 7.28, 8.69], [4.8, 7.21, 6.61], [7.15, 10.37, 6.64], [9.71, 6.28, 6.71]], "In": [[1.17, 4.82, 9.42], [4.91, 5.51, 3.75], [6.86, 3.23, 1.93], [10.18, 7.15, 0.87], [4.89, 0.69, 1.03], [7.27, 7.94, 4.07], [9.81, 2.83, 7.58], [2.42, 1.73, 8.41], [4.89, 9.79, 8.68], [1.02, 7.66, 3.68], [1.42, 4.29, 2.62]], "O": [[6.94, 6.18, 2.99], [1.98, 6.73, 9.05], [8.05, 3.25, 8.67], [10.1, 5.39, 10.48], [10.09, 1.28, 5.02], [2.79, 2.67, 1.77], [4.54, 7.0, 1.95], [6.48, 1.42, 5.59], [5.76, 6.22, 7.84], [10.22, 7.9, 7.56], [0.19, 2.06, 2.34], [2.81, 8.47, 4.13], [0.89, 1.75, 7.07], [1.13, 0.43, 0.74], [1.2, 9.52, 8.97], [5.41, 3.56, 7.67], [2.78, 5.42, 3.91], [7.55, 9.75, 4.92], [3.46, 5.79, 6.88], [2.22, 5.04, 0.81], [8.32, 6.01, 8.05], [0.46, 2.74, 9.57], [5.47, 2.48, 10.58], [1.04, 6.79, 5.78], [8.24, 2.39, 0.59], [4.86, 10.01, 4.5], [3.04, 3.65, 9.1], [5.43, 7.17, 4.94], [5.82, 3.83, 4.87], [2.21, 0.94, 4.18], [9.11, 10.54, 1.41], [6.36, 9.4, 2.48], [6.62, 7.59, 10.47], [1.43, 9.59, 6.34], [1.48, 7.99, 1.24], [6.49, 10.46, 10.48], [10.55, 5.98, 2.81], [9.17, 0.77, 9.37], [6.49, 8.74, 7.62], [7.86, 1.46, 3.46], [3.69, 8.62, 7.1], [5.52, 1.65, 2.7], [7.23, 4.92, 0.63], [8.68, 7.85, 2.14], [10.38, 9.37, 3.86], [8.35, 3.88, 3.31], [3.77, 0.85, 6.83], [0.76, 3.79, 4.58], [8.96, 10.34, 7.06], [9.01, 8.45, 10.06], [3.3, 10.22, 1.85], [3.49, 0.53, 9.74], [2.91, 3.16, 5.95], [4.61, 5.46, 10.14], [8.79, 6.57, 5.09], [5.07, 4.39, 2.01], [8.5, 3.66, 6.15], [6.28, 0.76, 8.04], [0.34, 4.79, 7.31], [3.88, 8.53, 10.07]], "Sn": [[3.12, 10.04, 5.38], [9.79, 9.57, 8.66], [4.83, 2.5, 6.1], [7.17, 1.68, 9.58], [10.09, 1.61, 0.4], [3.89, 3.8, 0.5], [9.59, 0.55, 3.25], [1.71, 7.95, 7.52], [7.66, 9.1, 0.94], [1.98, 4.98, 5.74], [2.29, 9.54, 0.12]], "Zn": [[3.22, 6.82, 0.37], [8.45, 4.76, 9.84], [4.36, 8.67, 2.94], [10.24, 9.97, 5.7], [7.12, 4.5, 7.26]]}}, "density": {"method": "The volume that VASP's r²SCAN+rVV10 gave after the learned potential's quench.", "known_error": "It was 4% from the measured density (root mean square) in 45 oxide glasses and dense films.", "g_per_cm3": 6.48}, "thermal_conductivity": {"method": "Calculated by the harmonic theory of Allen and Feldman, in r²SCAN+rVV10 without spin, by our plane-wave PAW DFT code. That relaxed the cell's atoms again at its volume, to 0.003 eV/Å, and found its force constants by perturbation theory, at 500 eV and Γ. They were interpolated to 4×4×4 wavevectors, with the long-ranged forces of the Born charges. A mode's diffusivity sums its couplings to the others by the heat flux, and we gave that sum's delta function a Gaussian's standard deviation of 1.1 meV, which is four spacings of the lower half of the modes. The modes have Bose–Einstein statistics, and the structure is frozen at every temperature. Anharmonicity, the long free paths of sound waves, any electrons' heat and a film's interfaces are left out.", "known_error": "It usually reads low, and it failed its check on films. For about 55 bulk oxide glasses at room temperature, it gave a median 0.8 of the measured value, and 0.65 to 1.1 for eight in ten. About a quarter of those were measured as diffusivities, which we multiplied by our own heat capacities. For 19 oxide and nitride films the median was 0.8 too, but that range was 0.5 to 1.6, and it predicted the changes between one laboratory's films no better than assuming none. In–Zn and In–Ga–Zn oxides read 0.45 to 0.75, and no oxide of Hf or Zr could be checked. Other temperatures are nearly unchecked, and the cold values can be much lower still, as Si₃N₄'s was at 100 K.", "at_300_k_w_per_m_k": 0.841, "along_x_y_and_z_at_300_k_w_per_m_k": [0.842, 0.84, 0.841], "by_temperature_w_per_m_k": {"100 K": 0.457, "150 K": 0.612, "200 K": 0.718, "250 K": 0.791, "300 K": 0.841, "400 K": 0.903, "500 K": 0.936, "600 K": 0.956}}, "dielectric_response": {"method": "Perturbation theory in r²SCAN+rVV10 by our DFT code, on a shifted 2×2×2 mesh, with the ions' part from the harmonic modes at Γ. One soft mode can dominate that part in a cell.", "known_error": "These weren't themselves checked against measurements. In 356 oxide cells both constants were a median 2% above those of a method in VASP, whose static constant erred by about 25% against measured oxides. That one was 1.6 to 1.8 times too high for five of nine films with much La or Zr, and only 0.4 to 0.6 of the four highest measured constants, those of Nb₂O₅, SrTa₂O₆, LaLuO₃ and a bismuth borate.", "electronic_dielectric_constant": 4.3, "static_dielectric_constant": 16.8, "mean_born_charges_e": {"Ga": 3.12, "In": 3.35, "O": -2.11, "Sn": 4.02, "Zn": 2.22}}, "run_times": ["r²SCAN+rVV10 relaxation, perturbation theory with a field and Allen–Feldman sums in our DFT code (98 atoms): 638 s on 16 vCPUs (AMD EPYC)."]}